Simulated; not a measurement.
{"formula": "Y3Ir2PdSn3", "space_group": "P-62m", "property": "electric field gradients and quadrupole couplings", "method": {"name": "r²SCAN", "program": "our DFT code", "known_error": "These runs use's own PAW data, which differ from the ground state's."}, "notes": ["The gradients are for atoms at rest. Vzz is the tensor's principal value of largest size. A coupling is the size of eQVzz/h, for the isotope's tabulated quadrupole moment Q (Stone, IAEA, INDC(NDS)-0833, 2021).", "Spin–orbit coupling is left out, which can move the gradients at and beside Ir and Sn. In our tests it moved some heavy elements' by next to nothing, and Bi's in Bi₂Se₃ by over half."], "caution": "Some of these results are doubtful; see the notes after them.", "structure": {"cell": {"a": 7.567, "c": 3.848}, "sites": [["Y", "3f", 0.4062, 0, 0], ["Ir", "2d", "1/3", "2/3", 0.5], ["Pd", "1a", 0, 0, 0], ["Sn", "3g", 0.733, 0, 0.5]], "relaxed_in": "r²SCAN", "starting_structure": "a calculated one from the Open Quantum Materials Database"}, "values": {"sites": {"Y": {"Vzz_1e21_V_per_m2": 5.47, "asymmetry": 0.2}, "Ir": {"Vzz_1e21_V_per_m2": 43.0, "asymmetry": 0.0, "Vzz_axis": "along c", "isotope": "191Ir", "quadrupole_coupling_size_MHz": 848, "highest_NQR_line_MHz": 424}, "Pd": {"Vzz_1e21_V_per_m2": 5.9, "asymmetry": 0.0, "isotope": "105Pd", "quadrupole_coupling_size_MHz": 94.2, "highest_NQR_line_MHz": 28.3}, "Sn": {"Vzz_1e21_V_per_m2": -11.7, "asymmetry": 0.12}}}, "ground_state": {"method": "r²SCAN", "program": "our DFT code", "energy_above_hull_meV_per_atom": 21, "magnetic_order": "none"}, "notes_on_the_results": {"notes": ["By Löwdin's projections in our DFT code, Ir's d orbitals hold 8.21 electrons, and dxy + dx²−y² − (dxz + dyz)/2 − dz² is −0.02, with z along the axis of Vzz. These counts move charge from anions to cations, so they compare only between sites with like neighbours, and to about 0.03 electron. A positive imbalance makes Vzz more positive, but uneven p orbitals, which aren't counted, often outweigh it.", "The gradient at Pd is what is left of large parts that cancel. In our repeats of gradients over 0.3 × 10²¹ V/m² that passed our other checks, our DFT code's and VASP's sizes differed by over a quarter at 3 of 36 sites of Pd.", "The gradient at Ir is less sure than the known error says.", "At Y, Pd and Sn, a coarser mesh of k-points may change the gradient by up to a quarter, or by 0.04 × 10²¹ V/m² where it is small."]}, "run_times": {"this_property": ["Our DFT code, r²SCAN single point with electric field gradients (9 atoms, 2,541 k-points): 94 s on 4 vCPUs (Intel Xeon).", "Our DFT code, r²SCAN single point with electric field gradients on a coarser k-mesh as a check (9 atoms, 1,377 k-points): 2.2 min on 4 vCPUs (Intel Xeon).", "Our DFT code, r²SCAN single point (9 atoms, 637 k-points): 30 s on 4 vCPUs (AMD EPYC).", "Together these used 17 vCPU-minutes."]}}